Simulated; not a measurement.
{"formula": "C4H12Cl2FeO4", "space_group": "P2_1/c", "property": "lattice thermal conductivity", "of": {"temperature_K": 600}, "method": {"name": "the phonons' Boltzmann equation with three-phonon, four-phonon and isotope scattering but none by spins, and wave-like tunnelling between branches, on forces from r²SCAN+rVV10", "program": "The DFT code, phono3py 4.13 and FourPhonon 1.3, with our own scripts for the force constants", "known_error": "In our tests near 300 K, some in PBEsol, crystals that were too anharmonic for this method or had imaginary modes came out at 0.3 to 4 times the measured value."}, "notes": ["The forces are those of the antiferromagnetic state that was calculated, at 0 K. Heat that the spins carry is left out, and so is their scattering of phonons. That scattering would lower the lattice's part, above all where the spins are disordered. In our test at 300 K, MnF₂, MnO and MnTe, and NiO and Fe₂O₃ with a U, came out at 0.7 to 1.4 times their measured conductivities, but Cr₂O₃ at 3.4 times.", "An element's sites are numbered in the order in which the structure lists them.", "Wavevectors q are in the reciprocal axes of the conventional cell.", "The remaining notes are on the crystal's structure and ground state.", "Without a U, the gap in r²SCAN+rVV10 of a compound with moments on an open d shell can be several times too narrow.", "r²SCAN+rVV10 can choose the wrong magnetic order, or give one to a crystal that really has none."], "caution": "Some of these results are doubtful; see the notes after them.", "structure": {"cell": {"a": 6.777, "b": 9.263, "c": 7.947, "beta": 118.72}, "sites": [["Fe", "2a", 0, 0, 0], ["H", "4e", 0.0634, 0.0891, 0.3435], ["H", "4e", 0.1084, 0.5774, 0.858], ["H", "4e", 0.2642, 0.2073, 0.8661], ["H", "4e", 0.3294, 0.5143, 0.223], ["H", "4e", 0.4726, 0.6218, 0.7541], ["H", "4e", 0.4485, 0.704, 0.4487], ["C", "4e", 0.4082, 0.1384, 0.9515], ["C", "4e", 0.4711, 0.0516, 0.8241], ["O", "4e", 0.1178, 0.0106, 0.2935], ["O", "4e", 0.3449, 0.0439, 0.0615], ["Cl", "4e", 0.0638, 0.7389, 0.0274]], "relaxed_in": "r²SCAN+rVV10", "starting_structure": "a measured one from the Crystallography Open Database"}, "values": {"conductivity_W_per_m_K": null}, "ground_state": {"method": "r²SCAN+rVV10", "program": "dft", "energy_above_hull_meV_per_atom": 125, "magnetic_order": "antiferromagnetic"}, "notes_on_the_results": {"notes": ["The conductivity isn't settled, since the calculation gives its phonons a mean width of 28.4% of their frequencies, counting none as over 100%, which is too wide for the method, whose limit is 8%. That width may be the method's error, since the crystal has stiff bonds, with phonons up to 3493 cm⁻¹, and where such bonds swing, as in a molecular ion, this method can overstate four-phonon scattering. Without four-phonon scattering, whose calculated rates are unsure once they are so high, the mean width would be 4.8%. The fitted force constants give no imaginary phonon.", "Much of the heat would pass by tunnelling between modes, which this method overestimates in a crystal of weakly bound layers, chains or molecules. The solution itself came to 2.51 W/(m K), as a mean over directions. That and the figures below may be far off, and count as no values. In our tests, crystals that were too anharmonic mostly came out at 0.4 to 0.9 times their measured conductivities, but CuI at 4 times. The force constants were fitted to the forces in 70 randomly displaced supercells, with Born charges found by perturbation theory with PBEsol+U, on the crystal as relaxed in that, with a U of 3.5 eV on Fe.", "By direction, the solution came to 2.34 W/(m K) along a, 2.89 along b and 1.85 along c, and its principal values are 1.77, 2.89 and 2.89. The lowest lies 16° from c. The lowest isn't settled, since much of it is tunnelling between modes, which this method overestimates across weakly bound layers or chains. The middle principal value, 2.89, may be too high, since 96% of it is tunnelling between modes, which this method overestimates across weakly bound chains or molecules.", "The heat capacity is 2.75 MJ/(m³ K). In displacements as large as classical thermal motion's, the cubic forces are 20% of the harmonic ones. The strongest bonds set that figure, which says little of a loosely held atom. Over all the modes, most of which carry little heat, the phonons' widths are on average 28.4% of their frequencies, and would be 4.8% without four-phonon scattering. Four-phonon collisions make 45% of the scattering of those that carry the heat.", "Half of the heat is carried by phonons below 34 cm⁻¹, and nine tenths below 157, in a spectrum that reaches 3493 and whose widest gap runs from 1633 to 3015. Half is carried by free paths of over 2.5 nm, in modes that hold 0.37% of the heat capacity. Half is carried by phonons that are faster than 2.1 km/s, and half by those that live longer than 1.6 ps. These medians follow whichever modes still carry the heat, so more scattering can raise them.", "By frequency, in steps of 25 cm⁻¹ from zero, the shares of the heat are 14, 54, 13, 3, 3, 2, 2, 2 and 2%, with 5% above 225. By branch, counted from the lowest at each wavevector, the first 6 carry 22, 37, 12, 5, 4 and 1%, and the other 132 together 19%.", "These are the 8 modes with the largest shares of the heat on this mesh of 75 wavevectors, each with its number of equivalent wavevectors, its frequency, speed and lifetime, and their joint share: branch 2 at q = (0, 0, 1/5), ×2, 25 cm⁻¹, 2.6 km/s, 6.4 ps, 9.2%; branch 2 at q = (0, 1/3, 0), ×2, 32 cm⁻¹, 2.5 km/s, 3.5 ps, 7.6%; branch 2 at q = (0, 1/3, 1/5), ×4, 32 cm⁻¹, 2.2 km/s, 2.9 ps, 7.2%; branch 3 at q = (0, 0, 1/5), ×2, 34 cm⁻¹, 3.5 km/s, 2.1 ps, 5.7%; branch 1 at q = (0, 1/3, 0), ×2, 25 cm⁻¹, 2.1 km/s, 3.4 ps, 5.0%; branch 1 at q = (1/5, 1/3, −1/5), ×4, 34 cm⁻¹, 2.2 km/s, 1.9 ps, 4.5%; branch 2 at q = (1/5, 0, 0), ×2, 26 cm⁻¹, 2.4 km/s, 2.7 ps, 3.7%; branch 2 at q = (1/5, 0, −1/5), ×2, 29 cm⁻¹, 2.7 km/s, 1.8 ps, 3.2%. The modes nearest Γ also stand for the longer waves that the mesh misses, so their shares, and those of the lowest frequencies, depend on the mesh. The four-phonon rates are sampled at random, so the lifetime and share of a mode that is scattered mostly that way can be far off.", "It would be 11% higher without four-phonon scattering, the same with one isotope of each element, and the same by relaxation times, which treat every collision as resisting the flow. Tunnelling between modes gives 93% of it, or 2.3 W/(m K), which is left out of the shares of the heat above. In grains of 100 nm, whose walls scatter every phonon, it is 2.50 W/(m K), or 100% as much. That includes 2.3 W/(m K) of tunnelling, which was calculated again with the walls' scattering added to the modes' widths. Of the heat in those grains, tunnelling aside, half is carried below 34 cm⁻¹ and nine tenths below 162, and the lowest three branches carry 69%. Tunnelling isn't calculated again for the mean values without four-phonon scattering and with one isotope of each element, but is held at 2.3 W/(m K).", "By the fitted force constants, the lowest optical mode at Γ is 61 cm⁻¹, with 32% of its kinetic energy on Fe, 24% on O (13% on O2 and 11% on O1), 23% on Cl and 18% on C; and the lowest mode of the waves that double the cell, at q = (0, 0, 1/2), is 37 cm⁻¹, moving the atoms mostly along a, with 29% of its kinetic energy on Cl, 22% on C (11% on C2 and 11% on C1), 22% on O (12% on O2) and 21% on Fe. Under 40 cm⁻¹ the fit can be off by tens of cm⁻¹, and can hide a weak instability. A mode can be low because its atoms are heavy, so these shares needn't show which atom is held most loosely.", "At 600 K its phonons are strongly damped. Heat then also shifts their frequencies, which is left out, and can change the value by a third or more. The widths and the four-phonon share may be too high, and the conductivity too low, since the crystal has stiff bonds, with phonons up to 3493 cm⁻¹, and where such bonds swing, as in a molecular ion, this method can overstate four-phonon scattering. Hydrogen's zero-point motion is large, and its effect on the force constants is left out. In our test, r²SCAN gave LiH 1.5 times its measured conductivity, and NaH 3 times a pressed pellet's.", "A separate calculation of its harmonic spectrum, by frozen waves, found no imaginary mode at its own wavevectors."]}, "run_times": {"this_property": ["Drawing of randomly displaced supercells: 7 s on 4 vCPUs (AMD EPYC).", "r²SCAN+rVV10 single point, 74 runs (spin-polarised): from 49 s (138 atoms, 2×2×2 k-mesh) to 4.7 min (230 atoms, 2×2×2 k-mesh) on 16 vCPUs (AMD EPYC), summing to 2.7 h.", "PBEsol+U single point, 2 runs (46 atoms, 24 k-points, spin-polarised): 12 to 17 s each on 16 vCPUs (AMD EPYC).", "PBEsol+U search for the lowest filling of the orbitals (46 atoms, 8 k-points, spin-polarised, light settings): 62 s on 4 vCPUs (AMD EPYC).", "PBEsol+U relaxation, 3 runs (46 atoms, spin-polarised): from 14 s (20 k-points, 2 steps) to 76 s (24 k-points, 12 steps) on 16 vCPUs (AMD EPYC), summing to 2.2 min.", "PBEsol+U single point with band energies, 2 runs (46 atoms, 80 k-points, spin-polarised): 38 s (bands at 44 k-points) and 39 s (bands at 106 k-points) on 16 vCPUs (AMD EPYC).", "PBEsol+U DFPT permittivity and Born charges with their ground state (46 atoms, 20 k-points, further k-points of its own for the field's response, spin-polarised): 3.6 min on 16 vCPUs (AMD EPYC).", "phono3py and FourPhonon, phonon Boltzmann transport with three-phonon scattering and randomly sampled four-phonon processes, after a fit of force constants to given forces (46 atoms, 75 three-phonon q-points): 26 min on 16 vCPUs (AMD EPYC).", "Together these used 53 vCPU-hours."]}}